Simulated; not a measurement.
{"formula": "C2H10BGa", "space_group": "P2_12_12_1", "property": "refractive index and optical absorption", "method": {"name": "r²SCAN+rVV10 by independent particles, moved to HSE06's gap, without excitons, local fields, phonons or spin–orbit coupling", "program": "dft", "known_error": "In our tests on three crystals of molecules or rare-gas atoms the refractive index was 6 to 9% too high, partly because their relaxed cells are denser than the measured ones."}, "notes": ["The onsets rest on HSE06's gap, which is too narrow in such crystals, and leave out excitons, which lower a real edge and so take back much of that error, or reverse it. In our two tests, that gap lay 0.3 and 0.4 eV above the measured edge of absorption.", "Coordinates of k are in the reciprocal axes of the conventional cell.", "The remaining notes are on the crystal's structure and ground state.", "In a crystal of molecules, the gap in r²SCAN+rVV10 was typically 35 to 45% narrower than by G₀W₀ in our tests."], "structure": {"cell": {"a": 6.085, "b": 7.293, "c": 11.181}, "sites": [["Ga", "4a", 0.1113, 0.072, 0.3686], ["B", "4a", 0.0327, 0.8597, 0.1288], ["C", "4a", 0.0757, 0.4024, 0.0451], ["C", "4a", 0.1054, 0.9082, 0.7908], ["H", "4a", -0.007, 0.8304, 0.8473], ["H", "4a", -0.0132, 0.7627, 0.4475], ["H", "4a", 0.0635, 0.4787, 0.3165], ["H", "4a", 0.0354, 0.0427, 0.7722], ["H", "4a", 0.0851, 0.4406, 0.9509], ["H", "4a", 0.0859, 0.7379, 0.2021], ["H", "4a", 0.0985, 0.3015, 0.4477], ["H", "4a", 0.1269, 0.8361, 0.7062], ["H", "4a", 0.1984, 0.9052, 0.0781], ["H", "4a", 0.241, 0.4079, 0.0825]], "relaxed_in": "r²SCAN+rVV10", "starting_structure": "a measured one from the Crystallography Open Database"}, "values": {"refractive_index_at_long_wavelengths": 1.64, "electronic_permittivity": 2.71, "refractive_index_at_589_nm": 1.67, "refractive_index_at_589_nm_by_polarisation": {"along a": 1.67, "along b": 1.68, "along c": 1.65}, "birefringence_at_long_wavelengths": 0.028, "birefringence_at_589_nm": 0.029, "abbe_number": 44, "onset_of_direct_absorption_at_1_per_μm_eV": 6.66, "onset_above_band_gap_eV": 0.04, "onset_of_direct_absorption_at_10_per_μm_eV": 7.16, "direct_absorption_at_589_nm_per_μm": 0, "efficiency_of_an_ideal_solar_cell_0.5_μm_thick_by_direct_absorption_percent": 0.0}, "ground_state": {"method": "r²SCAN+rVV10", "program": "dft", "energy_above_hull_meV_per_atom": 92, "magnetic_order": "none"}, "notes_on_the_results": {"notes": ["Every transition is moved up by 0.84 eV, which makes the least direct gap 6.65 eV, as in HSE06. The band gap in HSE06 is 6.62 eV, and without phonons nothing is absorbed between the two.", "The transition across r²SCAN+rVV10's least direct gap, at a point near k = (0.25, 0, 0), is weak: its Kane energy 2|p|²/m is 0.02 eV, as a mean over polarisations (0.00 along a, 0.05 along b and 0.00 along c). The first transition at that point whose mean Kane energy is 1 eV or more lies 0.66 eV higher.", "The polarisations' onsets lie close together: their spread, from where one reaches 1 per μm to where all do, is 0.05 eV.", "Up to 14 eV, the mean ε₂, smoothed by 0.1 eV, has peaks of 4.9 at 8.1 eV, 4.0 at 8.7 eV and 3.7 at 9.6 eV.", "The remaining notes are on the crystal's structure and ground state.", "Its volume ends 12% smaller than in the measured structure from which it began. The calculation leaves out thermal and zero-point expansion."]}, "run_times": {"this_property": ["HSE06 single point with band energies (56 atoms, 12 k-points, bands at 9 k-points): 30 s on 16 vCPUs (AMD EPYC).", "r²SCAN+rVV10 single point with independent-particle optics (56 atoms, 36 k-points, 18-point k-mesh for the optics, 202 bands, k·p interpolation between the k-points): 42 s on 16 vCPUs (Intel Xeon).", "r²SCAN+rVV10 single point with independent-particle optics (56 atoms, 36 k-points, 1 k-point for the optics, 94 empty bands): 15 s on 16 vCPUs (AMD EPYC).", "Together these used 23 vCPU-minutes."]}}